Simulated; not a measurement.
{"formula": "NiPd2Au", "space_group": "R-3m", "property": "Bader charges", "method": {"name": "r²SCAN, with Bader's analysis of the density", "program": "our DFT code", "known_error": "In our tests on over 100 crystals, our DFT code's and VASP's mean charges of an element differed by 0.01 e in the median, and by about 0.3 e at most, in perchlorates, where our DFT code's match a calculation with all the electrons."}, "notes": ["A Bader charge is not an oxidation state: in a salt it's usually smaller, and in an alloy it also counts how the atoms share the space.", "Our own script averages the atoms' charges, and gives any maximum of the density on a bond between two like atoms of a non-metal or metalloid to those atoms.", "Electrons between the atoms, as in an electride, count as an atom's unless the density has a maximum there.", "The values leave out spin–orbit coupling.", "The remaining notes are on the crystal's structure and ground state.", "r²SCAN can give a metal moments that are too large, or that the real one lacks, and can choose the wrong order."], "structure": {"cell": {"a": 2.784, "c": 26.47}, "sites": [["Ni", "3a", 0, 0, 0], ["Pd", "6c", 0, 0, 0.2576], ["Au", "3b", 0, 0, 0.5]], "relaxed_in": "r²SCAN", "starting_structure": "a calculated one from the Alexandria database"}, "values": {"mean_charges_e": {"Ni": 0.37, "Pd": -0.14, "Au": -0.08}, "mean_basin_volumes_Å3": {"Ni": 11.3, "Pd": 15.5, "Au": 17.0}}, "ground_state": {"method": "r²SCAN", "program": "our DFT code", "energy_above_hull_meV_per_atom": 41, "magnetic_order": "ferromagnetic"}, "run_times": {"this_property": ["Our DFT code, r²SCAN single point with Bader charges (4 atoms, 3,456 k-points, spin-polarised): 2.6 min on 4 vCPUs (Intel Xeon)."]}}